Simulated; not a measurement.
{"formula": "RbVOF3", "space_group": "Pbam", "property": "electric field gradients and quadrupole couplings", "method": {"name": "r²SCAN+U (U = 1 eV on V)", "program": "dft", "known_error": "In our tests on 74 crystals, none a known magnet or with a U, 83 quadrupole couplings lay typically 10% from the measured ones, but small ones can be far off, and in four salts with nearly degenerate d orbitals Fe's Mössbauer splittings were mostly 1.6 to 3 times too large."}, "notes": ["The gradients are for atoms at rest. Vzz is the tensor's principal value of largest size. A coupling is the size of eQVzz/h, for the isotope's tabulated quadrupole moment Q (Stone, IAEA, INDC(NDS)-0833, 2021). A site's number counts its element's sites in the structure's order.", "The gradients are those of the magnetic state, whose order, uneven filling of the orbitals or slight distortion can give a site a gradient or an asymmetry that the structure's symmetry forbids. Where it makes a site's atoms differ, the largest is given. An NQR line leaves out the hyperfine field of that order, which would split it.", "The remaining notes are on the crystal's structure and ground state.", "In our tests on five chlorides and bromides, the gap in r²SCAN with a U was up to 1.5 eV too narrow. We have tested no fluoride, whose gap may be several eV too narrow.", "r²SCAN+U can choose the wrong magnetic order, or give one to a crystal that really has none.", "A U can give moments to a compound with one d electron that really has none, as it does the metal SrVO₃, and VO₂, whose ions really pair."], "caution": "The crystal's structure or ground state is in some doubt; see the notes after the results.", "structure": {"cell": {"a": 6.746, "b": 14.847, "c": 3.87}, "sites": [["Rb", "4g", 0.193, 0.1682, 0], ["V", "4h", 0.1569, 0.4127, 0.5], ["O", "4h", 0.1114, 0.891, 0.5], ["F", "4g", 0.1101, 0.4145, 0], ["F", "4h", 0.0325, 0.2985, 0.5], ["F", "4h", 0.1553, 0.5438, 0.5]], "relaxed_in": "r²SCAN+U (U = 1 eV on V)", "starting_structure": "a calculated one from the Materials Project"}, "values": {"sites": {"Rb": {"Vzz_1e21_V_per_m2": 2.76, "asymmetry": 0.08, "isotope": "87Rb", "quadrupole_coupling_size_MHz": 8.91, "highest_NQR_line_MHz": 4.46}, "V": {"Vzz_1e21_V_per_m2": -4.26, "asymmetry": 0.43, "Vzz_axis": "at 89° to its shortest bond (to O)", "isotope": "51V", "quadrupole_coupling_size_MHz": 5.36, "highest_NQR_line_MHz": 1.13}, "O": {"Vzz_1e21_V_per_m2": -2.33, "asymmetry": 0.56, "isotope": "17O", "quadrupole_coupling_size_MHz": 1.44, "highest_NQR_line_MHz": 0.41}, "F1": {"Vzz_1e21_V_per_m2": 11.6, "asymmetry": 0.23}, "F2": {"Vzz_1e21_V_per_m2": 6.98, "asymmetry": 0.29}, "F3": {"Vzz_1e21_V_per_m2": 6.33, "asymmetry": 0.7}}}, "ground_state": {"method": "r²SCAN+U", "program": "dft", "energy_above_hull_meV_per_atom": 3, "magnetic_order": "antiferromagnetic"}, "notes_on_the_results": {"notes": ["By Löwdin's projections, V's d orbitals hold 3.15 electrons, and dxy + dx²−y² − (dxz + dyz)/2 − dz² is −0.17, with z along the axis of Vzz. These counts move charge from anions to cations, so they compare only between sites with like neighbours, and to about 0.03 electron. A positive imbalance makes Vzz more positive, but uneven p orbitals, which aren't counted, often outweigh it.", "The remaining notes are on the crystal's structure and ground state.", "The electrons with a U may settle in several states, and this is the lowest that a search found in this cell."]}, "run_times": {"this_property": ["r²SCAN+U single point with electric field gradients (48 atoms, 75 k-points, spin-polarised): 60 s on 16 vCPUs (AMD EPYC).", "r²SCAN+U single point (48 atoms, 75 k-points, spin-polarised): 2.0 min on 16 vCPUs (AMD EPYC).", "Together these used 47 vCPU-minutes."]}}